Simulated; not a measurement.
{"step": "Co(CO)3(NO)* → Co(CO)3* + NO*", "covered_by": "CH3*, 6 in the cell, or 5.1 a nm²", "face": "CoSi(100)", "about": "Part of a network of reactions for the thermal atomic layer deposition of CoSi on itself. The slab was cut from the crystal at rev-vdW-DF2's lattice (a = 4.419 Å), and is 7.5 Å thick, with its lowest 50% of atoms held and Co and Si outermost. In rev-vdW-DF2 it had the lowest surface energy, by only 1 to 3%, of 29 endings of 6 low-index faces that aren't polar, each in its smallest cell, at chemical potentials midway between those of the film's equilibria with its two neighbouring solids. In rev-vdW-DF2's tests of this slab with Cl, CO and an adatom, a finer k-mesh than the energies' moved an energy of adsorption by up to 0.008 eV (0.5%), a wider cell (where the site was the same) by 0.005 eV (0.3%), and more held layers by 0.01 eV (0.7%), where the percentages are of those energies' mean size. The clean slab has no moment in rev-vdW-DF2, but r²SCAN+rVV10 has a magnetic state that is 20 meV an atom lower, which isn't used.", "method": "Plane-wave PAW DFT in our DFT code. rev-vdW-DF2 made the structures and vibrations, from starts that learned potentials proposed, and r²SCAN+rVV10, optB88-vdW and RPBE are single points on those structures. optB88-vdW is close kin to rev-vdW-DF2, so their agreement shows little. RPBE has no dispersion, so it binds large fragments too weakly, to the slab and to each other. A star marks what is adsorbed. Energies are electronic, with no zero-point energy unless they say so. PET-MAD ran with D3 dispersion. The slab is Co48Si48, with its lowest 48 atoms held, in a cell of 1.17 nm² by 25 Å, with a dipole correction. Its k-mesh is 2×2 shifted for structures and 3×3 for energies, which are extrapolated from a Gaussian smearing of 0.2 eV. Each energy had a search for lower electronic states. rev-vdW-DF2's also tested for a magnet, and the other methods have spin only where it found one. In a bond or a structure the slab's atoms are marked (s) and the layer's (l), and z is from the slab's highest atom under the layer alone. Atoms count as bonded within 1.22 times the sum of their covalent radii plus 0.1 Å, and hollows of different stacking aren't told apart. Wavenumbers are with the slab held still, so by the reduced mass the stretch of a bond to one of its atoms is too low, by up to about half where that atom is much the lighter. The layer is held still too, so the stretch of a heavy atom's bond to one of its light atoms can be several times too low. The layer's copies are spectators, and whatever the equation names is added to them. Every structure has that same count, which stay whole on the slab but are arranged anew, and its energy is taken against the layer alone, as its own search arranged it, which needn't be the lowest way. What is added can squeeze the spectators into the rest of a small cell, which can cost more than on a wide face at this coverage. Only a metal atom that is added, bare or in a complex, may bond to spectators, and not if one of its ligands is their like. Any other bond to one counts as another species, and so as another step. Whether such a layer would form, or last at a process's temperature, isn't tested here. Each reactant and product is at its lowest found, in a cell of its own with the whole layer. But Co(CO)3(NO)* was sought by landing the free molecule, so a lower form may lie behind a barrier. A path may pass through such a form, and the values still count from the given one.", "the_layer_alone_in_rev-vdW-DF2": {"copies_by_their_bonds": {"C to 1 Co and 1 Si; H to 1 Co": 6}}, "search": "The learned potential PET-MAD began 18 scans and 40 guesses with the bonds half made, tried tops in 64 further arrangements of the spectators, and refined the lowest. DFT tried 2 of its lowest paths, and a lower one may exist. Moves between sites, of the spectators too, are taken to be faster than the step.", "known_errors": ["Against 15 barriers of small molecules on Ru, Rh, Ir and NiAl, derived from measurements (three are those of functionals that match molecular beams, one of them RPBE), the mean absolute error was 0.41 eV (46% of the mean size) in rev-vdW-DF2, 0.50 (55%) in r²SCAN+rVV10, 0.35 (39%) in optB88-vdW and 0.16 (18%) in RPBE. On average rev-vdW-DF2 put the 7 from the gas 0.56 eV (77%) too low, the 5 splittings on the surface 0.29 eV (31%) too low and the 3 recombinations 0.28 eV (22%) too high. In rev-vdW-DF2, 29 differences between them of over 0.2 eV (0.87 on average) were 58% off, and 86% had the right sign. So rev-vdW-DF2 missed our pass mark (0.2 eV and 25%, with differences under 50% off and 85% right in sign). RPBE met it. Trends between faces are barely tested. No measured case had a halogen, a precursor or a large ligand, or was on Mo or a silicide.", "In all 26 whole reactions that were checked against tabulated enthalpies (of metal halides, carbonyls and RuO₄), all four methods put the way from the gaseous precursor to the film too far uphill, by a mean 1.6 to 1.9 eV a molecule (47% to 57% of the mean size). Their spread doesn't show this error, and how it's shared among the steps is unknown.", "That check is of clean faces. Among spectators only two values were checked, water's binding among O on Ru and CO's barrier to burning among O on Rh (with 0.44 of a layer, against the measured 0.5), and the mean absolute error was 0.18 eV (20% of the mean size) in rev-vdW-DF2, 0.33 (37%) in r²SCAN+rVV10, 0.18 (21%) in optB88-vdW and 0.27 (30%) in RPBE. These are too few for a pass.", "A lower arrangement may exist. A fragment that is no step's reactant has seldom had such a start.", "Of 161 random states and tops on covered faces, a search twice as long from another seed found one lower by over 0.1 eV for 29 (18%), by 1.12 eV at most, and only a higher one for 25. It found one for 1 of the 2 that had none.", "In 14 random cases with no spin in the narrower cells, VASP's r²SCAN+rVV10 gave the saddles' heights over their two ends within 0.008 eV of this program's on average (1.0% of their mean size), and 0.04 eV at worst."], "outcome": "The top is a saddle that was converged on DFT's forces, with a negative curvature along its mode. DFT relaxations from its two sides gave the structures before and after it. Those could stop at 0.05 eV/Å, so either may be a shelf and no true minimum.", "top_above_the_reactants_eV": {"covered": {"rev-vdW-DF2": 0.45, "r²SCAN+rVV10": 0.72, "optB88-vdW": 0.45, "RPBE": 0.29, "range": "0.43 eV, 90% of their mean size (0.27 eV without RPBE)"}}, "top_above_the_free_molecule_eV": {"covered": {"rev-vdW-DF2": -1.62, "r²SCAN+rVV10": -1.84, "optB88-vdW": -1.84, "RPBE": 0.64, "range": "2.48 eV, 167% of their mean size (0.22 eV without RPBE)", "signs": "differ, but only by RPBE's"}}, "rates": {"about": "By transition-state theory, at kT/h over the highest in free energy of the top and the two sides, with no tunnelling, diffusion or count of equivalent paths. Where two fragments meet, a constant is per site, and is to be multiplied by both coverages. The adsorbate's atoms vibrate harmonically on a rigid slab, with imaginary modes and those under 50 cm⁻¹ raised to that, which understates the entropy of what is loosely bound. They leave out the layer's own vibrations and the entropy of its arrangements. The products apart have no energy here, so no rise to them is counted.", "°C": [200, 300, 400], "forward": {"rev-vdW-DF2_zero_point_change_to_the_top_eV": -0.03, "rev-vdW-DF2_prefactor_over_the_top_at_300_°C_per_s": "1.2e+12", "log10_rate_constant_per_s": {"rev-vdW-DF2": [7.6, 8.4, 8.9], "r²SCAN+rVV10": [4.6, 6.0, 6.9], "optB88-vdW": [7.5, 8.3, 8.9], "RPBE": [9.2, 9.7, 10.1], "range": [4.6, 3.7, 3.2], "range_without_RPBE": [3.0, 2.4, 2.0]}}, "from_the_gas": {"about": "Of an ideal gas that is trapped at every collision, and then either leaves or takes this step, on 15 sites a nm². It assumes a free way to where the path begins, which may be a ready hole in the layer, so the real chance may be orders of magnitude lower.", "collisions_per_site_and_s_at_10_Pa": [6100.0, 5600.0, 5100.0], "log10_chance_per_collision_if_the_way_in_is_free": {"rev-vdW-DF2": [0.0, 0.0, 0.0], "r²SCAN+rVV10": [0.0, 0.0, 0.0], "optB88-vdW": [0.0, 0.0, 0.0], "RPBE": [-14.4, -13.2, -12.2], "range": [14.4, 13.2, 12.2], "range_without_RPBE": [0.0, 0.0, 0.0]}}}, "in_rev-vdW-DF2": {"apart": {"Co(CO)3(NO)*": "Co to 2 Co and 1 Si; C to 1 Co; N to 1 Co and 1 Si; O to 1 Co and 1 Si"}, "along_the_path": {"before": {"eV_against_the_top_on_the_structures_mesh": 0.0, "parting_Co1–N8_Å": 2.0, "bonded": "Co to 2 Co and 2 Si; C to 1 Co; C to 1 Co and 1 Si; N to 2 Co and 1 Si; O to 1 Co"}, "top": {"eV_against_the_top_on_the_structures_mesh": 0.0, "parting_Co1–N8_Å": 2.03, "bonded": "Co to 2 Co and 2 Si; C to 1 Co (×2); N to 2 Co and 1 Si; O to 1 Co"}, "after": {"eV_against_the_top_on_the_structures_mesh": -0.92, "parting_Co1–N8_Å": 3.21, "bonded": "Co to 2 Co and 2 Si; C to 1 Co (×2); N to 2 Co and 1 Si; O to 1 Co"}}, "at_the_top": {"bonds_to_the_slab_Å": {"Co1–Co(s)": [2.44, 2.64], "Co1–Si(s)": [2.46, 2.61], "C4–Co(s)": [1.78], "C6–Co(s)": [1.99], "N8–Si(s)": [1.84], "N8–Co(s)": [2.02, 2.09], "O9–Co(s)": [1.83]}, "own_bonds_Å": {"Co1–C2": 1.76, "C2–O3": 1.15, "Co1–C4": 2.23, "C4–O5": 1.18, "Co1–C6": 1.81, "C6–O7": 1.2, "Co1–N8": 2.03, "N8–O9": 1.4}, "bader_charge_e": -1.92, "bader_charges_e": {"Co1": 0.49, "C2": 0.99, "O3": -1.1, "C4": 0.74, "O5": -1.12, "C6": 0.6, "O7": -1.08, "N8": -0.86, "O9": -0.57}, "work_function_eV": {"the_layer_alone": 3.96, "with_it": 5.04}, "wavenumbers_cm-1": "39 68 78 105 129 145 161 173 179 217 283 334 352 373 402 424 466 466 477 484 514 549 672 843 1676 1842 2019", "to_the_nearest_spectators_Å": ["O5–H(l) 2.29", "O7–H(l) 2.61", "N8–C(l) 2.91"], "structure_Å": "Co1 0.00 0.00 1.28; C2 0.52 -0.43 2.91; O3 0.85 -0.68 3.98; C4 -2.18 0.00 1.77; O5 -2.52 0.13 2.88; C6 0.53 1.71 1.56; O7 1.01 2.60 2.20; N8 -0.14 -1.95 0.74; O9 0.70 -2.79 1.47; Co(s) 0.32 -0.93 -0.95; Si(s) -0.81 1.35 -0.80; Si(s) 1.93 0.59 -0.12; Co(s) -2.30 -0.23 0.01; Co(s) 0.89 2.77 -0.09; Si(s) -1.90 -2.49 0.60; Co(s) 0.99 -3.42 -0.22; H(l) -4.20 1.59 2.34; H(l) 3.43 3.58 2.14; C(l) -2.28 -3.05 2.36"}}, "notes": ["The clean face's top is no saddle.", "Past the top further bonds part, to give Co(CO)2* + CO* + NO*, so the path doesn't end at the equation's products.", "In RPBE the reactant lies above the free molecule at this structure, so barriers and rates from that state mean little there."], "doubts": ["The barrier to getting through the layer from the gas has no estimate here, and may be what limits this step.", "Some of these results are doubtful; see the notes after them."], "notes_on_the_results": {"doubts": ["Co(CO)3(NO)*, with the layer, moves an atom of the slab by about 1.17 Å, so it doesn't simply lie on the face as that was cut.", "In rev-vdW-DF2 3 of 8 starts of Co(CO)3(NO)* didn't stay as they were. The lowest of those became CoN(CO)3* + O*, 1.56 eV below the given state, which may be short-lived.", "On a rigid slab the saddle has no imaginary mode, so its lowest one is left out of the rates.", "The top, with the layer, moves an atom of the slab by about 1.01 Å, so it doesn't simply lie on the face as that was cut."]}, "run_times": ["a search for a fragment's layers with the learned potential PET-MAD (168 atoms): 8,293 s on 16 vCPUs (AMD EPYC).", "anneals by molecular dynamics, and relaxations with a learned potential, and not DFT (120 atoms): 136 s on one shared H100.", "relaxations with a learned potential, and not DFT (120 atoms): 1 s on one shared H100.", "rev-vdW-DF2 relaxation of a slab in our DFT code, 5 runs (120 atoms): 82 to 811 s each on 16 vCPUs (AMD EPYC, Intel Xeon).", "rev-vdW-DF2 single point on a slab in our DFT code, with a search for lower electronic states, 3 runs (120 to 129 atoms): 30 to 521 s each on 16 vCPUs (AMD EPYC).", "a search for a fragment's poses with the learned potential PET-MAD (105 atoms): 2,188 s on 16 vCPUs (AMD EPYC).", "a search for a step's saddles with the learned potential PET-MAD, 2 runs (105 to 129 atoms): 2,460 to 4,197 s each on 16 vCPUs (AMD EPYC).", "a search for a fragment's poses among spectators with the learned potential PET-MAD (129 atoms): 1,561 s on 16 vCPUs (AMD EPYC).", "rev-vdW-DF2 search for a saddle and its ends in our DFT code, with the learned potential PET-MAD choosing the steps (129 atoms): 1,085 s on 16 vCPUs (AMD EPYC).", "r²SCAN+rVV10 single point on a slab in our DFT code, with a search for lower electronic states, 2 runs (120 to 129 atoms): 191 to 625 s each on 16 vCPUs (AMD EPYC, Intel Xeon).", "optB88-vdW single point on a slab in our DFT code, with a search for lower electronic states, 2 runs (120 to 129 atoms): 62 to 64 s each on 16 vCPUs (AMD EPYC).", "RPBE single point on a slab in our DFT code, with a search for lower electronic states, 2 runs (120 to 129 atoms): 51 to 103 s each on 16 vCPUs (AMD EPYC, Intel Xeon).", "rev-vdW-DF2 force constants of an adsorbate by finite differences in our DFT code, 2 runs (129 atoms): 426 to 801 s each on 16 vCPUs (AMD EPYC, Intel Xeon)."]}